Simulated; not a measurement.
{"material": "amorphous Be₀.₈Hf₀.₂O₁.₂ on InGaAs₂", "family": "amorphous insulators on silicon, germanium and other cubic channels", "design": {"channel": "InGaAs2", "host": "Be", "guest": "Hf", "share": 0.2, "nitrogen": 0}, "what": "one periodic stack of amorphous Be₀.₈Hf₀.₂O₁.₂ and InGaAs₂(001), with two interfaces", "formula": "Be68Ga24Hf17In24As40O114", "method": "A stack is periodic, with two abrupt interfaces on InGaAs₂(001), and has no native oxide, interlayer, hydrogen or fixed charge. Both of the channel's faces end in Ga and In. The insulator has just enough extra anions to take the electrons of the faces' cut bonds. The channel is an unstrained, ordered cell of eight atoms, and not a random alloy. The insulator was melted and quenched between the faces by the learned potential PET-MAD, with every mass set to 25 u, under restraints that keep the channel whole, its back bonds free of anions, the anions apart and the film unpolarised. Then r²SCAN relaxed it for up to about eight steps at one k-point, with the channel's inner planes held, and lined up the two sides by the potentials at their atoms. The insulator's edges are medians over 6 cells of the glass alone, which PET-MAD quenched and r²SCAN relaxed. They are from PBE0 with 1/ε∞ of exact exchange, in one snapshot of PET-MAD's zero-point and 300 K vibrations. The channel's edges are HSE06's at r²SCAN's lattice, with the valence edge raised as spin–orbit coupling raises r²SCAN's. The code is our DFT code, but for the channel's lattice and spin–orbit shift and the glass's ε∞, which are VASP's.", "check_against_measurements": {"summary": "This method failed its check, against internal photoemission from one group on 12 channels and photoemission from seven groups on silicon. Between channels, a change in the insulator's conduction edge over the channel's valence edge was 0.68 eV off (root mean square), where 0.5 was allowed and predicting no change gives 0.70. A change of insulator was 0.69 eV off for electrons, against 0.64, and 0.87 for holes, against 0.92. Without silica, both were about twice as far off as predicting no change. Against internal photoemission, the conduction edges of insulators other than silica lay 0.5 eV too low on silicon, on average, and 0.5 eV too high on germanium. Barriers for holes were 0.7 eV too high on average, and Al₂O₃'s and HfO₂'s on silicon 0.9 to 2.3 eV too high. Nine of the alloy channels weren't compared, SiGe among them. The channel's gap, which the barrier for electrons subtracts, is unchecked, as are the density, the permittivity and the bonds.", "properties": {}}, "caveats": ["The potential feels no long-range field, and it sets where the ions near the interface end up, and so the interface's dipole. Melting eight pairs again in r²SCAN moved their mean barriers by up to 0.7 eV, and the standard errors leave that out.", "A stack has a gap if r²SCAN gives it over 0.3 eV at its one k-point. The others are averaged in, and the mean is unsound if they are the majority.", "By our own rule, a cell is partly crystallised if its cations' strongest Bragg peak is over half a perfect crystal's. Glassy ones have 0.15 to 0.4 of it, and some lie between.", "The hybrid's gaps of these glasses can miss those of real films by about 2 eV either way. Silica's is 9.9 eV against a measured 8.9 (Afanas'ev and Stesmans, 2000)."], "this_stack": {"electron_barrier_ev": 3.905, "hole_barrier_ev": 2.989, "r2scan_gap_at_one_k_point_ev": 1.467}, "mean_of_all_stacks": {"electron_barrier_ev": 3.637, "hole_barrier_ev": 3.256, "percent_with_a_gap": 100.0}, "partly_crystallised": false, "strongest_bragg_peak_of_the_cations": 0.136, "mean_atom_of_the_channel_faces": {"bonds_to_insulator_anions": 2.062, "bonds_to_insulator_cations": 0.188, "bonds_along_the_face": 0.0, "share_with_under_four_bonds": 0.062}, "largest_force_left_ev_angstrom": 0.086, "quench_ps": 14.7, "structure_from_learned_potential": {"lattice_angstrom": [[11.782, 0.0, 0.0], [0.0, 11.782, 0.0], [0.0, 0.0, 31.933]], "sites_fractional": [["Ga", 0.9898, 0.9776, 0.4619], ["In", 0.2922, 0.3024, 0.4598], ["Ga", 0.0106, 0.5203, 0.4565], ["In", 0.2304, 0.7415, 0.4648], ["Ga", 0.5377, 0.0239, 0.4625], ["In", 0.7525, 0.2592, 0.4715], ["Ga", 0.5134, 0.5118, 0.4556], ["In", 0.7602, 0.7476, 0.4605], ["As", 0.1216, 0.3815, 0.4152], ["As", 0.396, 0.1354, 0.4197], ["As", 0.1169, 0.873, 0.414], ["As", 0.3892, 0.6411, 0.4168], ["As", 0.6259, 0.3743, 0.4161], ["As", 0.8901, 0.1332, 0.4207], ["As", 0.6213, 0.8767, 0.4163], ["As", 0.8854, 0.6278, 0.4109], ["Ga", 0.0032, 0.2498, 0.3708], ["In", 0.2551, 0.0055, 0.3713], ["Ga", 0.0034, 0.754, 0.3672], ["In", 0.2568, 0.5091, 0.3695], ["Ga", 0.5052, 0.2517, 0.369], ["In", 0.7579, 0.0079, 0.3712], ["Ga", 0.503, 0.7575, 0.369], ["In", 0.751, 0.4996, 0.3675], ["As", 0.1151, 0.125, 0.3228], ["As", 0.385, 0.375, 0.3228], ["As", 0.1151, 0.625, 0.3228], ["As", 0.385, 0.875, 0.3228], ["As", 0.6151, 0.125, 0.3228], ["As", 0.885, 0.375, 0.3228], ["As", 0.6151, 0.625, 0.3228], ["As", 0.885, 0.875, 0.3228], ["Ga", 0.0, 0.0, 0.2767], ["In", 0.25, 0.25, 0.2767], ["Ga", 0.0, 0.5, 0.2767], ["In", 0.25, 0.75, 0.2767], ["Ga", 0.5, 0.0, 0.2767], ["In", 0.75, 0.25, 0.2767], ["Ga", 0.5, 0.5, 0.2767], ["In", 0.75, 0.75, 0.2767], ["As", 0.1151, 0.375, 0.2306], ["As", 0.385, 0.125, 0.2306], ["As", 0.1151, 0.875, 0.2306], ["As", 0.385, 0.625, 0.2306], ["As", 0.6151, 0.375, 0.2306], ["As", 0.885, 0.125, 0.2306], ["As", 0.6151, 0.875, 0.2306], ["As", 0.885, 0.625, 0.2306], ["Ga", 0.0, 0.25, 0.1845], ["In", 0.25, 0.0, 0.1845], ["Ga", 0.0, 0.75, 0.1845], ["In", 0.25, 0.5, 0.1845], ["Ga", 0.5, 0.25, 0.1845], ["In", 0.75, 0.0, 0.1845], ["Ga", 0.5, 0.75, 0.1845], ["In", 0.75, 0.5, 0.1845], ["As", 0.1151, 0.125, 0.1384], ["As", 0.385, 0.375, 0.1384], ["As", 0.1151, 0.625, 0.1384], ["As", 0.385, 0.875, 0.1384], ["As", 0.6151, 0.125, 0.1384], ["As", 0.885, 0.375, 0.1384], ["As", 0.6151, 0.625, 0.1384], ["As", 0.885, 0.875, 0.1384], ["Ga", 0.001, 0.0101, 0.0901], ["In", 0.2421, 0.2542, 0.0912], ["Ga", 1.0, 0.4969, 0.0939], ["In", 0.2464, 0.754, 0.0936], ["Ga", 0.5052, 0.9972, 0.0946], ["In", 0.7559, 0.2452, 0.0893], ["Ga", 0.5047, 0.4956, 0.0941], ["In", 0.7509, 0.7487, 0.0948], ["As", 0.1081, 0.3833, 0.043], ["As", 0.3828, 0.1182, 0.0503], ["As", 0.121, 0.883, 0.0455], ["As", 0.3907, 0.6265, 0.0521], ["As", 0.6275, 0.3924, 0.0448], ["As", 0.8952, 0.1334, 0.0386], ["As", 0.6282, 0.8798, 0.0487], ["As", 0.8807, 0.6184, 0.0508], ["Ga", 0.9723, 0.3124, 0.9872], ["In", 0.2924, 0.9654, 0.0008], ["Ga", 0.0053, 0.739, 0.0099], ["In", 0.2416, 0.5305, 0.0066], ["Ga", 0.5318, 0.2277, 0.019], ["In", 0.7995, 0.9567, 0.0027], ["Ga", 0.5127, 0.747, 0.0096], ["In", 0.7476, 0.5353, 0.9917], ["Be", 0.4297, 0.8323, 0.931], ["Be", 0.6135, 0.234, 0.8774], ["O", 0.2022, 0.6493, 0.6872], ["Be", 0.3656, 0.5435, 0.666], ["Be", 0.5973, 0.1707, 0.7006], ["Be", 0.7161, 0.7843, 0.7166], ["Be", 0.9448, 0.5064, 0.6236], ["O", 0.1214, 0.4789, 0.7431], ["O", 0.4104, 0.8396, 0.9791], ["O", 0.6921, 0.9888, 0.765], ["Be", 0.8077, 0.9438, 0.6453], ["O", 0.6762, 0.9559, 0.5515], ["O", 0.9771, 0.4481, 0.809], ["O", 0.2104, 0.2579, 0.514], ["O", 0.5509, 0.2927, 0.7129], ["O", 0.9537, 0.7392, 0.5591], ["Hf", 0.9968, 0.8855, 0.6984], ["O", 0.1537, 0.8397, 0.7357], ["O", 0.2858, 0.3078, 0.9099], ["Be", 0.3649, 0.3062, 0.5852], ["O", 0.3118, 0.0343, 0.5547], ["O", 0.2331, 0.2515, 0.5946], ["O", 0.908, 0.0712, 0.8733], ["O", 0.0542, 0.5743, 0.6096], ["Be", 0.8075, 0.9085, 0.7772], ["O", 0.9757, 0.7188, 0.7321], ["O", 0.6072, 0.5888, 0.8894], ["O", 0.4964, 0.565, 0.662], ["Be", 0.8412, 0.7571, 0.9375], ["O", 0.2032, 0.8461, 0.8309], ["O", 0.7513, 0.6964, 0.8449], ["Be", 0.0006, 0.1116, 0.6761], ["Be", 0.9558, 0.1958, 0.8631], ["O", 0.4477, 0.2223, 0.5591], ["O", 0.4633, 0.1114, 0.7961], ["O", 0.7484, 0.3905, 0.8032], ["Be", 0.7776, 0.0706, 0.7414], ["Be", 0.738, 0.5727, 0.6185], ["O", 0.8897, 0.431, 0.584], ["Hf", 0.5425, 0.9677, 0.7911], ["O", 0.0863, 0.2673, 0.7792], ["O", 0.1914, 0.4959, 0.8634], ["Hf", 0.5592, 0.3979, 0.6615], ["Hf", 0.8344, 0.8675, 0.5437], ["Be", 0.8574, 0.7875, 0.8544], ["Be", 0.3878, 0.4793, 0.5286], ["O", 0.3113, 0.4174, 0.5592], ["Hf", 0.0247, 0.5571, 0.8539], ["O", 0.8909, 0.8644, 0.482], ["Be", 0.9671, 0.1789, 0.6095], ["O", 0.7252, 0.9843, 0.9463], ["O", 0.6492, 0.2686, 0.6347], ["O", 0.5896, 0.6723, 0.7932], ["Be", 0.6512, 0.0522, 0.588], ["O", 0.0367, 0.7917, 0.645], ["O", 0.9848, 0.7316, 0.8512], ["O", 0.4785, 0.9646, 0.5114], ["O", 0.8048, 0.6252, 0.9326], ["Be", 0.1245, 0.5821, 0.9432], ["O", 0.6253, 0.373, 0.8745], ["O", 0.8656, 0.2762, 0.5273], ["Be", 0.0181, 0.3188, 0.6754], ["O", 0.4495, 0.5672, 0.5576], ["Be", 0.1737, 0.9953, 0.8285], ["Be", 0.1561, 0.2533, 0.8203], ["Be", 0.5483, 0.3684, 0.7521], ["Be", 0.6615, 0.1007, 0.9468], ["Be", 0.2767, 0.4483, 0.9021], ["O", 0.1527, 0.3477, 0.6744], ["O", 0.6587, 0.206, 0.8267], ["O", 0.9395, 0.4237, 0.6631], ["Hf", 0.5595, 0.7451, 0.8504], ["Hf", 0.2936, 0.8644, 0.7692], ["Be", 0.8263, 0.2496, 0.7239], ["Be", 0.945, 0.995, 0.8365], ["Hf", 0.0482, 0.5921, 0.545], ["Hf", 0.7577, 0.3238, 0.5858], ["O", 0.6243, 0.9117, 0.8461], ["O", 0.6183, 0.6988, 0.7105], ["O", 0.345, 0.4604, 0.7862], ["Be", 0.8953, 0.5124, 0.924], ["O", 0.5023, 0.8107, 0.5737], ["Be", 0.8637, 0.6854, 0.7505], ["Be", 0.3328, 0.1287, 0.8011], ["O", 0.5129, 0.3305, 0.7975], ["O", 0.8268, 0.8351, 0.9], ["O", 0.6518, 0.6893, 0.6245], ["O", 0.0563, 0.195, 0.6425], ["O", 0.5981, 0.6428, 0.9773], ["Be", 0.3332, 0.8203, 0.8555], ["O", 0.7947, 0.3808, 0.7242], ["O", 0.85, 0.0443, 0.5284], ["Be", 0.9382, 0.7446, 0.6104], ["O", 0.6747, 0.164, 0.562], ["Be", 0.355, 0.9405, 0.5239], ["Be", 0.3988, 0.3104, 0.8839], ["Be", 0.1953, 0.3533, 0.5528], ["O", 0.5312, 0.4976, 0.7418], ["Hf", 0.7556, 0.9874, 0.8833], ["O", 0.5396, 0.7782, 0.9145], ["Be", 0.3971, 0.4925, 0.743], ["O", 0.4363, 0.3821, 0.6193], ["O", 0.7748, 0.7821, 0.7623], ["Be", 0.4724, 0.9527, 0.6955], ["Be", 0.5807, 0.6619, 0.6658], ["Be", 0.7537, 0.5954, 0.8809], ["O", 0.4773, 0.218, 0.869], ["O", 0.299, 0.806, 0.606], ["O", 0.1128, 0.6192, 0.4838], ["O", 0.7168, 0.7491, 0.5254], ["O", 0.9221, 0.0065, 0.6602], ["Be", 0.425, 0.8384, 0.6145], ["O", 0.6986, 0.0296, 0.6339], ["Be", 0.0571, 0.3984, 0.7741], ["O", 0.8357, 0.176, 0.7701], ["O", 0.0821, 0.4165, 0.5467], ["Be", 0.5562, 0.003, 0.6425], ["O", 0.786, 0.8322, 0.6802], ["O", 0.515, 0.0283, 0.5932], ["Be", 0.948, 0.3953, 0.5383], ["Be", 0.6486, 0.4745, 0.53], ["O", 0.4274, 0.8589, 0.8196], ["O", 0.8553, 0.5013, 0.8727], ["O", 0.2919, 0.8302, 0.5166], ["Hf", 0.174, 0.1844, 0.9127], ["O", 0.3392, 0.8743, 0.9005], ["Be", 0.1673, 0.2668, 0.6365], ["O", 0.0487, 0.0252, 0.8107], ["Hf", 0.2956, 0.5822, 0.8242], ["Be", 0.3794, 0.3446, 0.8034], ["O", 0.0948, 0.0315, 0.4994], ["Hf", 0.1677, 0.1207, 0.5428], ["O", 0.889, 0.8086, 0.9794], ["Be", 0.8601, 0.4016, 0.8355], ["O", 0.8433, 0.2046, 0.6188], ["O", 0.3027, 0.5644, 0.6255], ["O", 0.191, 0.6738, 0.56], ["O", 0.8751, 0.4211, 0.9637], ["Be", 0.272, 0.7732, 0.5593], ["Be", 0.5429, 0.4695, 0.8815], ["O", 0.892, 0.9773, 0.7451], ["O", 0.3976, 0.4349, 0.4838], ["Be", 0.7863, 0.4545, 0.7635], ["O", 0.8691, 0.2737, 0.8461], ["O", 0.2069, 0.0463, 0.8725], ["Be", 0.5792, 0.6216, 0.7477], ["O", 0.8307, 0.8496, 0.6078], ["O", 0.3875, 0.6883, 0.8574], ["O", 0.2557, 0.0519, 0.9467], ["Hf", 0.1785, 0.6834, 0.627], ["Be", 0.7162, 0.0693, 0.5264], ["Be", 0.5719, 0.2399, 0.5471], ["Be", 0.5247, 0.2066, 0.8217], ["O", 0.0224, 0.5513, 0.9173], ["O", 0.2598, 0.0258, 0.7907], ["O", 0.5266, 0.0691, 0.686], ["O", 0.6071, 0.5651, 0.4986], ["O", 0.6183, 0.1484, 0.9865], ["Be", 0.9119, 0.1531, 0.5376], ["O", 0.302, 0.6871, 0.7697], ["O", 0.8541, 0.6396, 0.6285], ["O", 0.9533, 0.2235, 0.7069], ["Be", 0.7828, 0.2393, 0.8108], ["O", 0.7178, 0.4734, 0.6525], ["Hf", 0.5885, 0.6684, 0.56], ["O", 0.7346, 0.1565, 0.7019], ["Be", 0.5873, 0.6648, 0.9301], ["O", 0.6554, 0.1103, 0.4842], ["O", 0.7984, 0.5834, 0.7672], ["O", 0.6423, 0.3455, 0.5307], ["O", 0.672, 0.1361, 0.9018], ["O", 0.014, 0.1496, 0.567], ["O", 0.2911, 0.2502, 0.8143], ["Be", 0.0994, 0.7633, 0.8307], ["O", 0.484, 0.8857, 0.6544], ["O", 0.6834, 0.5218, 0.574], ["Hf", 0.1354, 0.6562, 0.741], ["Be", 0.7731, 0.7521, 0.6382], ["Be", 0.5452, 0.9277, 0.5544], ["Hf", 0.0076, 0.1208, 0.7586], ["O", 0.9265, 0.4994, 0.5049], ["O", 0.0862, 0.2325, 0.8613], ["Be", 0.3744, 0.4956, 0.5947], ["Be", 0.4231, 0.0976, 0.5696], ["O", 0.4411, 0.9135, 0.7406], ["O", 0.3296, 0.4693, 0.7042], ["O", 0.0795, 0.0426, 0.7097], ["Be", 0.7405, 0.1585, 0.6484], ["O", 0.0529, 0.2294, 0.9507], ["O", 0.8506, 0.9077, 0.8261], ["Be", 0.2007, 0.4323, 0.705], ["Be", 0.2723, 0.9825, 0.9058], ["O", 0.1153, 0.6535, 0.9838], ["O", 0.4102, 0.4474, 0.8776], ["Be", 0.639, 0.3498, 0.8264], ["Be", 0.7278, 0.675, 0.7952], ["O", 0.131, 0.644, 0.8107], ["Be", 0.8206, 0.4324, 0.6808], ["O", 0.2417, 0.5211, 0.9419]]}, "structure_after_r2scan": {"lattice_angstrom": [[11.782, 0.0, 0.0], [0.0, 11.782, 0.0], [0.0, 0.0, 31.933]], "sites_fractional": [["Ga", 0.9818, 0.9702, 0.4617], ["In", 0.2836, 0.2944, 0.4599], ["Ga", 0.0026, 0.5119, 0.4548], ["In", 0.2201, 0.7318, 0.4637], ["Ga", 0.5283, 0.0173, 0.4611], ["In", 0.7416, 0.2528, 0.4697], ["Ga", 0.5046, 0.5056, 0.4547], ["In", 0.7541, 0.7411, 0.4592], ["As", 0.1163, 0.3748, 0.4144], ["As", 0.3906, 0.132, 0.4187], ["As", 0.1115, 0.8684, 0.4135], ["As", 0.3845, 0.639, 0.4163], ["As", 0.6195, 0.3702, 0.4153], ["As", 0.8862, 0.13, 0.4205], ["As", 0.6165, 0.8718, 0.4156], ["As", 0.8818, 0.6251, 0.4098], ["Ga", 0.9991, 0.2457, 0.3703], ["In", 0.251, 0.0016, 0.3716], ["Ga", 0.0004, 0.751, 0.3666], ["In", 0.2527, 0.5048, 0.3699], ["Ga", 0.5011, 0.2486, 0.3687], ["In", 0.7547, 0.0045, 0.3717], ["Ga", 0.5, 0.754, 0.3685], ["In", 0.7472, 0.4959, 0.3676], ["As", 0.1151, 0.125, 0.3228], ["As", 0.385, 0.375, 0.3228], ["As", 0.1151, 0.625, 0.3228], ["As", 0.385, 0.875, 0.3228], ["As", 0.6151, 0.125, 0.3228], ["As", 0.885, 0.375, 0.3228], ["As", 0.6151, 0.625, 0.3228], ["As", 0.885, 0.875, 0.3228], ["Ga", 0.0, 0.0, 0.2767], ["In", 0.25, 0.25, 0.2767], ["Ga", 0.0, 0.5, 0.2767], ["In", 0.25, 0.75, 0.2767], ["Ga", 0.5, 0.0, 0.2767], ["In", 0.75, 0.25, 0.2767], ["Ga", 0.5, 0.5, 0.2767], ["In", 0.75, 0.75, 0.2767], ["As", 0.1151, 0.375, 0.2306], ["As", 0.385, 0.125, 0.2306], ["As", 0.1151, 0.875, 0.2306], ["As", 0.385, 0.625, 0.2306], ["As", 0.6151, 0.375, 0.2306], ["As", 0.885, 0.125, 0.2306], ["As", 0.6151, 0.875, 0.2306], ["As", 0.885, 0.625, 0.2306], ["Ga", 0.0, 0.25, 0.1845], ["In", 0.25, 0.0, 0.1845], ["Ga", 0.0, 0.75, 0.1845], ["In", 0.25, 0.5, 0.1845], ["Ga", 0.5, 0.25, 0.1845], ["In", 0.75, 0.0, 0.1845], ["Ga", 0.5, 0.75, 0.1845], ["In", 0.75, 0.5, 0.1845], ["As", 0.1151, 0.125, 0.1384], ["As", 0.385, 0.375, 0.1384], ["As", 0.1151, 0.625, 0.1384], ["As", 0.385, 0.875, 0.1384], ["As", 0.6151, 0.125, 0.1384], ["As", 0.885, 0.375, 0.1384], ["As", 0.6151, 0.625, 0.1384], ["As", 0.885, 0.875, 0.1384], ["Ga", 0.0004, 0.0094, 0.0895], ["In", 0.2422, 0.2533, 0.0904], ["Ga", 0.9996, 0.4962, 0.0926], ["In", 0.2454, 0.754, 0.0929], ["Ga", 0.5042, 0.997, 0.0936], ["In", 0.7556, 0.2448, 0.0891], ["Ga", 0.5019, 0.4975, 0.0934], ["In", 0.7491, 0.7498, 0.0941], ["As", 0.1034, 0.3776, 0.0412], ["As", 0.3801, 0.1152, 0.0482], ["As", 0.1165, 0.8791, 0.0439], ["As", 0.3851, 0.6241, 0.0498], ["As", 0.6241, 0.3908, 0.0443], ["As", 0.8917, 0.1299, 0.0374], ["As", 0.6237, 0.8772, 0.0467], ["As", 0.8764, 0.6162, 0.0499], ["Ga", 0.9622, 0.3055, 0.9854], ["In", 0.2869, 0.962, 0.9987], ["Ga", 0.9994, 0.7347, 0.0075], ["In", 0.2339, 0.5277, 0.004], ["Ga", 0.5322, 0.2241, 0.0181], ["In", 0.7965, 0.9505, 0.0006], ["Ga", 0.5066, 0.7448, 0.0069], ["In", 0.7419, 0.5325, 0.9909], ["Be", 0.4184, 0.8256, 0.928], ["Be", 0.5945, 0.22, 0.8753], ["O", 0.2155, 0.6412, 0.6854], ["Be", 0.3278, 0.5483, 0.667], ["Be", 0.5807, 0.1613, 0.6977], ["Be", 0.6994, 0.7718, 0.715], ["Be", 0.9224, 0.5021, 0.6217], ["O", 0.1035, 0.4648, 0.7383], ["O", 0.4038, 0.8368, 0.9762], ["O", 0.6739, 0.9743, 0.7614], ["Be", 0.7917, 0.9321, 0.6437], ["O", 0.6638, 0.9476, 0.549], ["O", 0.9603, 0.436, 0.8059], ["O", 0.1958, 0.2465, 0.512], ["O", 0.5325, 0.2808, 0.7103], ["O", 0.9403, 0.7299, 0.5575], ["Hf", 0.9794, 0.8711, 0.697], ["O", 0.1384, 0.8242, 0.7331], ["O", 0.2691, 0.2969, 0.9063], ["Be", 0.3518, 0.2966, 0.5825], ["O", 0.2997, 0.0224, 0.5537], ["O", 0.2186, 0.2428, 0.5926], ["O", 0.8928, 0.0587, 0.8709], ["O", 0.0355, 0.5669, 0.6083], ["Be", 0.7901, 0.8959, 0.7748], ["O", 0.9629, 0.7012, 0.729], ["O", 0.5932, 0.5759, 0.8877], ["O", 0.4649, 0.5653, 0.6608], ["Be", 0.8319, 0.7476, 0.9349], ["O", 0.1878, 0.832, 0.8281], ["O", 0.7355, 0.6842, 0.8422], ["Be", 0.9897, 0.0943, 0.6735], ["Be", 0.9406, 0.1831, 0.8611], ["O", 0.4338, 0.211, 0.5563], ["O", 0.4466, 0.1006, 0.7927], ["O", 0.732, 0.3788, 0.8018], ["Be", 0.7596, 0.0579, 0.739], ["Be", 0.7148, 0.5648, 0.619], ["O", 0.8732, 0.4222, 0.5816], ["Hf", 0.5255, 0.957, 0.7888], ["O", 0.0694, 0.256, 0.7761], ["O", 0.1752, 0.4854, 0.8602], ["Hf", 0.5341, 0.3971, 0.6614], ["Hf", 0.8221, 0.8592, 0.5424], ["Be", 0.8411, 0.7762, 0.8513], ["Be", 0.3731, 0.4735, 0.5267], ["O", 0.298, 0.4061, 0.5558], ["Hf", 0.0086, 0.5461, 0.8505], ["O", 0.8839, 0.8554, 0.4808], ["Be", 0.9559, 0.1589, 0.6073], ["O", 0.719, 0.977, 0.9448], ["O", 0.6394, 0.2682, 0.634], ["O", 0.5734, 0.6561, 0.7908], ["Be", 0.6383, 0.042, 0.5861], ["O", 0.0219, 0.7771, 0.6439], ["O", 0.9682, 0.7198, 0.8463], ["O", 0.466, 0.9566, 0.5091], ["O", 0.7932, 0.6163, 0.9301], ["Be", 0.1105, 0.5718, 0.9407], ["O", 0.6081, 0.3592, 0.8724], ["O", 0.8515, 0.2694, 0.524], ["Be", 0.992, 0.3207, 0.677], ["O", 0.4324, 0.5611, 0.5562], ["Be", 0.1565, 0.9823, 0.8262], ["Be", 0.1394, 0.2416, 0.8172], ["Be", 0.5324, 0.3554, 0.7495], ["Be", 0.6532, 0.0916, 0.9451], ["Be", 0.2593, 0.4368, 0.8992], ["O", 0.1251, 0.3309, 0.671], ["O", 0.6419, 0.1924, 0.824], ["O", 0.914, 0.4201, 0.662], ["Hf", 0.544, 0.7338, 0.8478], ["Hf", 0.2782, 0.852, 0.7668], ["Be", 0.8095, 0.2368, 0.7212], ["Be", 0.9288, 0.9824, 0.8341], ["Hf", 0.0336, 0.5822, 0.5436], ["Hf", 0.744, 0.3118, 0.5845], ["O", 0.6085, 0.8997, 0.8433], ["O", 0.5991, 0.6894, 0.7089], ["O", 0.3274, 0.4481, 0.7831], ["Be", 0.8831, 0.5043, 0.9219], ["O", 0.4889, 0.8026, 0.571], ["Be", 0.8503, 0.671, 0.7484], ["Be", 0.3161, 0.1169, 0.7979], ["O", 0.4972, 0.3196, 0.7949], ["O", 0.8125, 0.8234, 0.8971], ["O", 0.6325, 0.6816, 0.6231], ["O", 0.0535, 0.1547, 0.6376], ["O", 0.59, 0.6375, 0.9753], ["Be", 0.318, 0.8088, 0.8529], ["O", 0.7774, 0.3671, 0.723], ["O", 0.8379, 0.0368, 0.5256], ["Be", 0.9227, 0.731, 0.6087], ["O", 0.662, 0.1543, 0.5606], ["Be", 0.3426, 0.9309, 0.5221], ["Be", 0.3828, 0.2991, 0.881], ["Be", 0.1804, 0.3427, 0.5514], ["O", 0.5124, 0.4839, 0.7372], ["Hf", 0.7404, 0.9758, 0.8812], ["O", 0.5264, 0.7669, 0.9116], ["Be", 0.3778, 0.4757, 0.7392], ["O", 0.4248, 0.3732, 0.6154], ["O", 0.7609, 0.7683, 0.76], ["Be", 0.4576, 0.9426, 0.6933], ["Be", 0.5569, 0.6558, 0.6643], ["Be", 0.7391, 0.5843, 0.8787], ["O", 0.4593, 0.2054, 0.8658], ["O", 0.2873, 0.7927, 0.6043], ["O", 0.104, 0.609, 0.4824], ["O", 0.7052, 0.741, 0.5237], ["O", 0.9062, 0.9913, 0.6586], ["Be", 0.4127, 0.8273, 0.6123], ["O", 0.6847, 0.0198, 0.6319], ["Be", 0.04, 0.3865, 0.7711], ["O", 0.8189, 0.1641, 0.7674], ["O", 0.0677, 0.4065, 0.545], ["Be", 0.5417, 0.9924, 0.6403], ["O", 0.7699, 0.8188, 0.6785], ["O", 0.5028, 0.0182, 0.5911], ["Be", 0.9335, 0.3866, 0.5364], ["Be", 0.632, 0.4641, 0.5305], ["O", 0.412, 0.8462, 0.8166], ["O", 0.8402, 0.4892, 0.8705], ["O", 0.283, 0.8185, 0.5153], ["Hf", 0.1583, 0.1726, 0.9101], ["O", 0.3273, 0.8657, 0.8972], ["Be", 0.147, 0.2459, 0.6343], ["O", 0.0315, 0.0121, 0.8077], ["Hf", 0.2813, 0.5704, 0.8215], ["Be", 0.3633, 0.3332, 0.8008], ["O", 0.0879, 0.0192, 0.4993], ["Hf", 0.1557, 0.1119, 0.5431], ["O", 0.884, 0.8019, 0.9757], ["Be", 0.8437, 0.389, 0.8338], ["O", 0.8328, 0.1924, 0.6171], ["O", 0.2761, 0.5432, 0.6225], ["O", 0.1761, 0.6647, 0.5583], ["O", 0.8662, 0.4161, 0.9622], ["Be", 0.2611, 0.761, 0.5576], ["Be", 0.5277, 0.4578, 0.8794], ["O", 0.8738, 0.9652, 0.7427], ["O", 0.3863, 0.4301, 0.4817], ["Be", 0.7712, 0.4411, 0.7622], ["O", 0.8536, 0.2605, 0.8437], ["O", 0.1871, 0.0319, 0.8704], ["Be", 0.5599, 0.6092, 0.745], ["O", 0.8146, 0.8383, 0.606], ["O", 0.3717, 0.677, 0.8549], ["O", 0.2435, 0.0429, 0.944], ["Hf", 0.1652, 0.672, 0.6246], ["Be", 0.7046, 0.0612, 0.5245], ["Be", 0.5587, 0.2298, 0.5453], ["Be", 0.5075, 0.1946, 0.8187], ["O", 0.0088, 0.5453, 0.9139], ["O", 0.2433, 0.0133, 0.7885], ["O", 0.5102, 0.0594, 0.683], ["O", 0.5953, 0.5563, 0.4987], ["O", 0.6187, 0.1486, 0.9844], ["Be", 0.8985, 0.1475, 0.5339], ["O", 0.2884, 0.6744, 0.7673], ["O", 0.8351, 0.628, 0.6258], ["O", 0.9376, 0.2125, 0.7025], ["Be", 0.7667, 0.2261, 0.8086], ["O", 0.6903, 0.4774, 0.6563], ["Hf", 0.5745, 0.6594, 0.5581], ["O", 0.7183, 0.1448, 0.6996], ["Be", 0.5751, 0.6546, 0.928], ["O", 0.645, 0.1045, 0.4825], ["O", 0.7827, 0.57, 0.7647], ["O", 0.6269, 0.3359, 0.5292], ["O", 0.6518, 0.1213, 0.8992], ["O", 0.9991, 0.1469, 0.563], ["O", 0.2741, 0.2384, 0.8106], ["Be", 0.0837, 0.7498, 0.8262], ["O", 0.4705, 0.8752, 0.6521], ["O", 0.6647, 0.5104, 0.5748], ["Hf", 0.1255, 0.642, 0.7368], ["Be", 0.7552, 0.742, 0.6362], ["Be", 0.5328, 0.9187, 0.5519], ["Hf", 0.9899, 0.1085, 0.7561], ["O", 0.9147, 0.4915, 0.5022], ["O", 0.0706, 0.2196, 0.8582], ["Be", 0.3585, 0.4836, 0.5932], ["Be", 0.4099, 0.087, 0.5679], ["O", 0.4242, 0.9039, 0.738], ["O", 0.311, 0.446, 0.7006], ["O", 0.0634, 0.0273, 0.7088], ["Be", 0.7285, 0.1496, 0.6468], ["O", 0.0378, 0.2213, 0.9475], ["O", 0.8329, 0.8972, 0.8233], ["Be", 0.1831, 0.4092, 0.7021], ["Be", 0.2569, 0.9714, 0.9034], ["O", 0.1058, 0.6461, 0.9808], ["O", 0.3946, 0.4358, 0.8739], ["Be", 0.6232, 0.3363, 0.8245], ["Be", 0.7118, 0.6611, 0.7927], ["O", 0.1152, 0.6301, 0.8058], ["Be", 0.7949, 0.4277, 0.6807], ["O", 0.2264, 0.5089, 0.9392]]}, "definitions": "The barrier for holes is the channel's valence edge less the insulator's, and that for electrons is the insulator's conduction edge less the channel's. By our own rule, the glass's valence edge passes over one filled level for every 20 anions, which in oxides usually puts it 0.2 to 0.7 eV under the highest, and with nitrogen can put it further. Its conduction edge passes over up to as many empty levels that are spread over fewer than ten atoms.", "run_times": ["r²SCAN and HSE06 on the channel's crystal in our DFT code (8 atoms): 279 s on 16 vCPUs (AMD EPYC).", "melt, quench and vibrations of the glass with PET-MAD, 6 runs (132 atoms): 2,787 to 2,950 s each on 4 vCPUs (AMD EPYC).", "r²SCAN relaxation of the glass in our DFT code, 6 runs (132 atoms): 144 to 952 s each on 16 vCPUs (AMD EPYC, Intel Xeon).", "levels of the glass in our DFT code, once with HSE06 and twice with dielectric-dependent PBE0, 6 runs (132 atoms): 293 to 838 s each on 16 vCPUs (AMD EPYC, Intel Xeon).", "melt and quench of the insulator on the channel with PET-MAD, 10 runs (287 atoms): 666 to 1,872 s each on 16 vCPUs (AMD EPYC, Intel Xeon).", "r²SCAN relaxation of the stack in our DFT code, 10 runs (287 atoms): 235 to 512 s each on 16 vCPUs (AMD EPYC, Intel Xeon)."]}